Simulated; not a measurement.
{"formula": "V2Fe5", "space_group": "I4/mmm", "property": "plasma frequency and Fermi velocity", "method": {"name": "r²SCAN", "program": "The DFT code and BoltzTraP2 26.3.1", "known_error": "In our tests on 28 metals, its plasma frequencies missed the measured ones by 13% in the median and were mostly too high, most of all in the magnets Fe and FeSn, at 1.7 and 2.6 times the measured."}, "notes": ["BoltzTraP2 interpolated the bands from 828 irreducible k-points. The sums over the Fermi surface are at 300 K, without spin–orbit coupling. The plasma frequency is Drude's, unscreened. All electrons are taken to have one mean free path λ, which isn't calculated. Correlations that make electrons heavier are left out.", "These are the figures of the magnetic order that is given, and can change much with that order.", "The remaining notes are on the crystal's structure and ground state.", "r²SCAN puts the magnetic metals Cr, Fe and Co too low in energy beside many of their compounds, so one that has been made can seem unstable, most of all where that element is among its competing phases.", "r²SCAN can give a metal moments that are too large, or that the real one lacks, and can choose the wrong order."], "values": {"plasma_frequency_eV": 2.84, "rms_fermi_velocity_1e5_m_per_s": 2.49, "resistivity_times_mean_free_path_1e-16_ohm_m2": 17.3, "lowest_plasma_frequency_eV": 0.91, "highest_plasma_frequency_eV": 3.41, "resistivity_times_mean_free_path_along_best_axis_1e-16_ohm_m2": 12.1, "resistivity_times_mean_free_path_along_worst_axis_1e-16_ohm_m2": 133}, "structure": {"cell": {"a": 2.918, "c": 19.906}, "sites": [["V", "4e", 0, 0, 0.2892], ["Fe", "2a", 0, 0, 0], ["Fe", "4e", 0, 0, 0.1416], ["Fe", "4e", 0, 0, 0.4306]], "relaxed_in": "r²SCAN", "starting_structure": "a calculated one from the Alexandria database"}, "ground_state": {"method": "r²SCAN", "program": "dft", "energy_above_hull_meV_per_atom": 51, "magnetic_order": "antiferromagnetic"}, "notes_on_the_results": {"notes": ["The plasma frequency is 3.41 eV in the ab plane and 0.91 along c, with a root mean square of 2.84. On their own k-mesh, these sums have 0.60 states per eV and atom at the Fermi level.", "The resistivity times λ is 12.1 × 10⁻¹⁶ Ω m² in the ab plane and 133 along c, with a harmonic mean of 17.3."]}, "run_times": {"this_property": ["r²SCAN single point with band energies, 9 runs (14 atoms, 576 k-points, spin-polarised): from 19 s (bands at 63 k-points) to 54 s (bands at 320 k-points) on 16 vCPUs (AMD EPYC), summing to 5.8 min.", "BoltzTraP2, band interpolation and Boltzmann transport, 4 runs (14 atoms): from 7 s (26 bands, 63 irreducible k-points) to 14 s (28 bands, 828 irreducible k-points) on 4 vCPUs (AMD EPYC), summing to 38 s.", "Together these used 96 vCPU-minutes."]}}